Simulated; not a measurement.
{"material": "amorphous Nb₀.₈Y₀.₂O₂.₃ on 4H-SiC", "family": "amorphous insulators on GaN and silicon carbide", "design": {"channel": "4H-SiC", "host": "Nb", "guest": "Y", "share": 0.2, "nitrogen": 0}, "what": "band alignment of amorphous Nb₀.₈Y₀.₂O₂.₃ on 4H-SiC(0001)", "method": "The line-up is the mean of 10 stacks in r²SCAN, and the insulator's edges are the median of 6 vibrating cells in dielectric-dependent PBE0. All were quenched with the learned potential PET-MAD. The channel's edges are HSE06's, with spin–orbit coupling. The code is our DFT code, but for the channel's lattice and spin–orbit shift and the permittivity, which are VASP's. The interfaces are abrupt, with no interlayer. A stack has a gap if r²SCAN gives it over 0.3 eV at its one k-point. The others are averaged in, and the barriers are unsound if they are the majority. The optical permittivity is from r²SCAN in VASP.", "check_against_measurements": {"summary": "Barriers for holes were compared with 18 photoemission values from three groups, mostly of simple oxides on GaN. A change of insulator within one group's values was 0.63 eV off, against 1.03 eV for predicting no change, but among the metal oxides alone it was hardly better than predicting no change. Barriers for electrons failed the same check (1.6 eV off, no better than no change), and oxynitrides, the interface's own dipole and the other properties are unchecked.", "properties": {"barrier for holes": {"bar": "missed, with an error in a change of 0.63 eV, where 0.5 was allowed and predicting no change gives 1.03", "least_change_taken_as_resolved": "0.65 eV"}}, "failed": {"barrier for electrons": "an error in a change of 1.63 eV, against a bar of 0.50 and 1.60 for predicting no change"}}, "known_limit": "Against 12 measured cases on GaN and SiC, ten of this method's conduction edges were within about 0.8 eV, as often high as low. MgO's was about 3 eV too low, and that of an oxide of Al and Ti 1.5 eV too high. So a change in the barrier for electrons between insulators was no better than predicting none.", "caveats": ["By our own rule, a cell is partly crystallised if its cations' strongest Bragg peak is over half a perfect crystal's. Glassy ones have 0.15 to 0.4 of it, and some lie between.", "The hybrid's gaps of these glasses can miss those of real films by about 2 eV either way. Silica's is 9.9 eV against a measured 8.9 (Afanas'ev and Stesmans, 2000), and MgO's barriers on GaN are 2.3 eV for holes and 0.1 for electrons, against a measured 1.2 and 2.8 (Supardan and colleagues, 2019)."], "percent_of_stacks_with_a_gap": 100.0, "channel_gap_ev": 3.137, "values": {"electron_barrier_ev": -0.24, "hole_barrier_ev": 2.406, "insulator_gap_ev": 5.303}, "standard_errors_of_sampling": {"electron_barrier_ev": 0.123, "hole_barrier_ev": 0.132, "insulator_gap_ev": 0.1}, "partly_crystallised_but_counted_with_the_rest": {"stacks": "0 of 10", "cells_of_the_glass": "0 of 6"}, "definitions": "The barrier for holes is the channel's valence edge less the insulator's, and that for electrons is the insulator's conduction edge less the channel's. By our own rule, the glass's valence edge passes over one filled level for every 20 anions, which in oxides usually puts it 0.2 to 0.7 eV under the highest, and with nitrogen can put it further. Its conduction edge passes over up to as many empty levels that are spread over fewer than ten atoms.", "run_times": ["r²SCAN and HSE06 on the channel's crystal in our DFT code (8 atoms): 8 s on 16 vCPUs (Intel Xeon).", "melt, quench and vibrations of the glass with PET-MAD, 6 runs (99 atoms): 2,454 to 2,585 s each on 4 vCPUs (AMD EPYC).", "r²SCAN relaxation of the glass in our DFT code, 6 runs (99 atoms): 217 to 1,347 s each on 16 vCPUs (AMD EPYC, Intel Xeon).", "levels of the glass in our DFT code, once with HSE06 and twice with dielectric-dependent PBE0, 6 runs (99 atoms): 314 to 1,065 s each on 16 vCPUs (AMD EPYC, Intel Xeon).", "melt and quench of the insulator on the channel with PET-MAD, 10 runs (279 atoms): 1,115 to 1,796 s each on 16 vCPUs (AMD EPYC).", "r²SCAN relaxation of the stack in our DFT code, 10 runs (375 atoms): 280 to 901 s each on 16 vCPUs (Intel Xeon)."]}